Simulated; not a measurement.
{"formula": "La5PtZn4", "space_group": "P4/mmm", "property": "Bader charges", "method": {"name": "r²SCAN, with Bader's analysis of the density", "program": "our DFT code", "known_error": "In our tests on over 100 crystals, our DFT code's and VASP's mean charges of an element differed by 0.01 e in the median, and by about 0.3 e at most, in perchlorates, where our DFT code's match a calculation with all the electrons."}, "notes": ["Sites are numbered by element in the order of the structure's list, and are given only where an element's atoms differ by 0.05 e or more.", "A Bader charge is not an oxidation state: in a salt it's usually smaller, and in an alloy it also counts how the atoms share the space.", "Our own script averages the atoms' charges, and gives any maximum of the density on a bond between two like atoms of a non-metal or metalloid to those atoms.", "Electrons between the atoms, as in an electride, count as an atom's unless the density has a maximum there.", "The values leave out spin–orbit coupling."], "caution": "The crystal's structure or ground state is in some doubt; see the notes after the results.", "values": {"mean_charges_e": {"La": 1.21, "Pt": -1.72, "Zn": -1.09}, "charges_of_unlike_sites_e": {"La1": 1.11, "La2": 1.12, "La3": 1.36}, "mean_basin_volumes_Å3": {"La": 24.7, "Pt": 29.8, "Zn": 26.9}}, "structure": {"cell": {"a": 3.747, "c": 18.58}, "sites": [["La", "1a", 0, 0, 0], ["La", "2g", 0, 0, 0.2019], ["La", "2g", 0, 0, 0.4072], ["Pt", "1d", 0.5, 0.5, 0.5], ["Zn", "2h", 0.5, 0.5, 0.1011], ["Zn", "2h", 0.5, 0.5, 0.2999]], "relaxed_in": "r²SCAN", "starting_structure": "a calculated one from the Alexandria database"}, "ground_state": {"method": "r²SCAN", "program": "our DFT code", "energy_above_hull_meV_per_atom": 32, "magnetic_order": "ferrimagnetic", "kind_of_order_is_decided_in_this_method": false}, "notes_on_the_results": {"notes": ["The remaining notes are on the crystal's structure and ground state.", "The magnetic order is undecided, since the lowest states are too close to rank with confidence. DFT often gives a metal weak moments that the real one lacks, so this one's may not be real."]}, "run_times": {"this_property": ["Our DFT code, r²SCAN single point with Bader charges (10 atoms, 507 k-points, spin-polarised): 37 s on 16 vCPUs (AMD EPYC)."]}}